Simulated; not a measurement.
{"material": "amorphous Sb₁₄Ge₁₂Ga₈Te₆₆", "nominal_atomic_percent": {"Ga": 8.0, "Ge": 12.0, "Sb": 14.0, "Te": 66.0}, "how_its_cells_were_made": "A learned potential (a NEP) cooled 6 melts of about 100 atoms (starting temperature 1200 K) at 0.7 K/ps, under 0.3 GPa, and another, PET-MAD, annealed them. VASP, in r²SCAN+rVV10 without spin, then relaxed each glass's atoms and volume at 0 K. The melts were cooled under a load, which was chosen to bring six trial glasses near their measured densities. So fast a quench leaves more disorder than a real glass has, and the composition may really crystallise or unmix.", "cells": 6, "density": {"method": "The volume that VASP's r²SCAN+rVV10 gave after the learned potential's quench.", "known_error": "It was about 4% under the measured density in 32 chalcogenide glasses and films.", "g_per_cm3": 5.61}, "thermal_conductivity": {"method": "Calculated by the harmonic theory of Allen and Feldman, in r²SCAN+rVV10 without spin, by our plane-wave PAW DFT code. That relaxed each cell's atoms again at its volume, to 0.003 eV/Å, and found its force constants by perturbation theory, at 420 eV and Γ. They were interpolated to 4×4×4 wavevectors, with the long-ranged forces of the Born charges. Those forces are left out in cells 1, 2, 4 and 5, and the levels there are smeared by 0.05 eV. A mode's diffusivity sums its couplings to the others by the heat flux, and we gave that sum's delta function a Gaussian's standard deviation of 0.27 to 0.29 meV, which is four spacings of the lower half of the modes. The modes have Bose–Einstein statistics, and the structure is frozen at every temperature. Anharmonicity, the long free paths of sound waves, any electrons' heat and a film's interfaces are left out.", "known_error": "It usually reads low, and it failed its check on changes. For about 35 chalcogenide glasses and films at room temperature, it gave a median of about 0.75 of the measured value, and 0.6 to 1.15 for eight in ten. Most bulk selenides read about 0.7, as did Ge₂Sb₂Te₅, the best-measured film, while one laboratory's films and two Te-rich glasses mostly read high. It followed the changes among bulk Ge–Ga–Se glasses, but among like tellurides it did worse than assuming none. Other temperatures are unchecked, and many such glasses soften or crystallise below 600 K.", "numerical_tests": "In tests on about ten chalcogenide cells, another k-point moved the value at 300 K by up to 4%, and the recommended 500 eV by about 1% at most. Leaving out the Born charges' forces lowered it by 2 to 6%. VASP's force constants, with our own sum, gave 7% more in one cell. Twice the atoms moved GeSe₂'s by −1 ± 3%.", "cautions": ["Some of these results are doubtful; see the notes after them."], "at_300_k_w_per_m_k": 0.144, "its_standard_error_over_the_cells": 0.006, "by_cell_at_300_k_w_per_m_k": {"1": 0.129, "2": 0.148, "3": 0.139, "4": 0.13, "5": 0.165, "6": 0.155}, "thermal_diffusivity_at_300_k_mm2_per_s": 0.122, "by_temperature_w_per_m_k": {"100 K": 0.136, "150 K": 0.141, "200 K": 0.143, "250 K": 0.144, "300 K": 0.144, "400 K": 0.145, "500 K": 0.145, "600 K": 0.145}, "notes_on_the_results": {"cautions": ["In cell 1, some interpolated modes away from Γ are imaginary, and are left out.", "Cell 4: Its response to a field was very uneven, or off by over 10% by the program's estimate, so it was run again without the field."]}}, "minimum_thermal_conductivity": {"method": "Cahill and Pohl's formula, for comparison, with the speeds of sound from Voigt's averages of VASP's r²SCAN+rVV10 elastic constants. For those a learned potential proposed how the ions follow a strain.", "known_error": "It reads high. For about 35 chalcogenides, the value at 300 K was a median 1.3 times the measured one, and 1.1 to 2.1 for eight in ten. Such cells' Young's moduli average about 14% under the measured ones, so the speeds are probably a little low.", "longitudinal_and_transverse_speeds_km_per_s": [2.35, 1.29], "at_300_k_w_per_m_k": 0.26, "at_high_temperature_w_per_m_k": 0.26}, "thermodynamics": {"method": "Our harmonic sums over the same r²SCAN+rVV10 modes of our DFT code, at constant volume.", "known_error": "They weren't checked against measurements. They leave out anharmonicity, expansion, the glass transition and the configurational entropy.", "heat_capacity_j_per_g_k": {"100 K": 0.175, "150 K": 0.195, "200 K": 0.204, "250 K": 0.208, "300 K": 0.21, "400 K": 0.213, "500 K": 0.214, "600 K": 0.214}, "vibrational_entropy_at_300_k_j_per_k_and_mole_of_atoms": 48.1, "zero_point_energy_mev_per_atom": 19.0}, "vibrations": {"method": "Our sums over the same harmonic r²SCAN+rVV10 modes and Allen–Feldman diffusivities of our DFT code, with the cells pooled. A participation ratio is 1 where all atoms share a mode's energy equally.", "known_error": "They weren't checked against measurements. In four cells of various glasses, VASP's wavenumbers agreed within about 5 cm⁻¹ (root mean square). So small a cell describes the lowest band poorly, and overstates a localised mode's participation ratio.", "columns": ["per cent of the modes", "their mean diffusivity in mm²/s", "per cent of the conductivity at 300 K", "their mean participation ratio at Γ", "per cent of the infrared intensity at Γ, by the Born charges of cells 3 and 6"], "by_wavenumber_per_cm": {"0 to 20": [2.9, 0.5, 12.3, 0.38, 0.5], "20 to 40": [11.5, 0.277, 26.7, 0.48, 5.1], "40 to 60": [16.2, 0.193, 26.1, 0.5, 8.6], "60 to 80": [15.9, 0.137, 18.2, 0.46, 9.5], "80 to 100": [9.8, 0.084, 6.8, 0.32, 12.6], "100 to 120": [6.7, 0.051, 2.8, 0.19, 14.4], "120 to 140": [8.6, 0.047, 3.3, 0.22, 12.0], "140 to 160": [7.8, 0.031, 2.0, 0.15, 12.1], "160 to 180": [7.3, 0.017, 1.0, 0.11, 7.3], "180 to 200": [4.3, 0.01, 0.3, 0.06, 6.8], "200 to 220": [4.9, 0.008, 0.3, 0.05, 6.4], "220 to 240": [3.5, 0.006, 0.2, 0.05, 4.4], "240 to 260": [0.5, 0.003, 0.0, 0.03, 0.3], "260 to 280": [0.1, 0.0, 0.0, 0.02, 0.0]}}, "run_times": ["r²SCAN+rVV10 relaxation, perturbation theory and Allen–Feldman sums in our DFT code, 4 runs (100 atoms): 4,533 to 5,017 s each on 16 vCPUs (AMD EPYC).", "r²SCAN+rVV10 relaxation, perturbation theory with a field and Allen–Feldman sums in our DFT code, 3 runs (100 atoms): 4,345 to 5,030 s each on 16 vCPUs (AMD EPYC)."]}